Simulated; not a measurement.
{"formula": "La3ZnGa", "space_group": "Fmmm", "property": "relaxed structure and formation energy", "method": {"name": "r²SCAN", "program": "dft", "known_error": "On alloys and other crystals with few anions or none in our tests, it missed measured formation enthalpies by 0.05 eV per atom and volumes by 1.5% on average. Its competing phases and elements may have used any of our builds. Put on one zero, their energies agreed within 0.13 meV per atom in nine of ten, but about one magnetic run in fifty ended in another state."}, "notes": ["A learned potential took the relaxation's first steps, and DFT finished it. No distortion of lower symmetry was looked for, except any that an order of spins or orbitals brings, so the crystal may be unstable against one.", "The hull is built from a list of measured and predicted phases of these elements, in the same method. Most of those were relaxed by a learned potential and then loosely by DFT, which in a few left the potential's cell as it was.", "The states at the Fermi level are averaged over about 0.1 eV.", "A label such as La1 counts that element's sites, in the structure's order.", "The formation energy is relative to double hcp La, hcp Zn and α-Ga.", "Our list of phases has no other structure of this formula, so none was compared."], "structure": {"cell": {"a": 6.987, "b": 9.543, "c": 17.061}, "sites": [["La", "8i", 0, 0, 0.1887], ["La", "16m", 0, 0.1916, 0.4062], ["Zn", "8g", 0.1797, 0, 0], ["Ga", "8f", 0.25, 0.25, 0.25]], "relaxed_in": "r²SCAN", "before_relaxation": {"source": "a calculated one from the Alexandria database", "space_group": "Fmmm", "cell": {"a": 6.982, "b": 9.571, "c": 17.081}, "sites": [["La", "8i", 0, 0, 0.1884], ["La", "16m", 0, 0.1904, 0.4057], ["Zn", "8g", 0.1824, 0, 0], ["Ga", "8f", 0.25, 0.25, 0.25]]}}, "values": {"formation_energy_eV_per_atom": -0.383, "energy_above_hull_meV_per_atom": 50, "cohesive_energy_eV_per_atom": 3.6, "band_gap_eV": 0.0, "states_at_fermi_level_per_eV_per_atom": 0.89, "unenhanced_sommerfeld_coefficient_mJ_per_K2_per_mol_of_atoms": 2.09, "density_g_per_cm3": 6.44, "volume_Å3_per_atom": 28.44, "magnetic_order": "none", "dimensions_of_bonding": 3, "is_polar": false, "nearest_neighbours_Å": {"Zn–Zn": 2.51, "La–Ga": 3.14, "La–La": 3.2}, "neighbours": {"La1": "4 Ga at 3.14 Å, 2 La at 3.36 Å and 2 Zn at 3.46 Å", "La2": "5 La at 3.20 to 3.67 Å, 2 Ga at 3.23 Å and 4 Zn (2 at 3.30 and 2 at 3.58 Å)", "Zn": "1 Zn at 2.51 Å and 10 La (4 at 3.30, 2 at 3.46 and 4 at 3.58 Å)", "Ga": "8 La (4 at 3.14 and 4 at 3.23 Å)"}, "shortest_distances_of_other_pairs_Å": {"Ga–Ga": 3.49}, "lowest_mixture_of_other_formulas": [{"formula": "La5Ga3", "space_group": "P4/ncc", "share_of_atoms": 0.533, "formation_energy_eV_per_atom": -0.557, "structure_is_from": "the Materials Project"}, {"formula": "LaZn", "space_group": "Pm-3m", "share_of_atoms": 0.267, "formation_energy_eV_per_atom": -0.329, "structure_is_from": "the Materials Project"}, {"formula": "La2Zn", "space_group": "I4/mmm", "share_of_atoms": 0.2, "formation_energy_eV_per_atom": -0.242, "structure_is_by_analogy": true}], "energy_above_that_mixture_meV_per_atom": 50}, "notes_on_the_results": {"notes": ["No lower state came from starting with parallel or opposed spins."]}, "run_times": {"relaxation_and_ground_state": ["The learned potential PET-MAD, first guess at the structure, which DFT may not use (10 atoms): 12 s on 4 vCPUs (AMD EPYC).", "r²SCAN single point, 9 runs (10 atoms): from 11 s (100 k-points, light settings) to 44 s (100 k-points, spin-polarised, light settings) on 4 vCPUs (Intel Xeon), summing to 4.1 min.", "r²SCAN single point, 3 runs (spin-polarised, light settings): from 17 s to 21 s (both of those: 20 atoms, 72 k-points) on 16 vCPUs (Intel Xeon), summing to 57 s.", "r²SCAN relaxation (10 atoms, 189 k-points, 8 steps): 21 s on 16 vCPUs (Intel Xeon).", "r²SCAN single point with band energies (10 atoms, 189 k-points, bands at 143 k-points): 11 s on 16 vCPUs (AMD EPYC).", "Together these used 41 vCPU-minutes."]}}